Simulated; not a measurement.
{"formula": "Y4PTe3", "space_group": "Cmmm", "property": "surface energy and work function", "of": {"face": "(1 1 0)", "termination": "half a plane of Te, with Y at 1.92 Å beneath it as cut"}, "method": {"name": "r²SCAN+rVV10 on a slab", "program": "dft", "known_error": "In our r²SCAN tests, work functions were 0.2 eV too low on average and up to 0.7 (37 faces of 16 crystals), and five elements' mean surface energies within 21% of measurement; compounds' are untested."}, "notes": ["The surface stress is rough: in our test on one face of a metal, it went from 0.8 to 1.9 N/m with the mesh and the thickness.", "The cut leaves half of one plane on each side, and a face that ends in a whole plane can have very different values.", "The cut breaks 19.2 Y–Te (3.03 to 3.30 Å) bonds per nm², for the two new faces together.", "The slab is bare and stoichiometric. A learned potential (PET-OMat) chose its cut and starting positions, from which r²SCAN+rVV10 relaxed it. A reconstruction may have been missed, and no other thickness was tried.", "The values leave out spin–orbit coupling."], "structure": {"cell": {"a": 8.661, "b": 12.095, "c": 4.197}, "sites": [["Y", "4g", 0.2846, 0, 0], ["Y", "4j", 0, 0.2729, 0.5], ["P", "2c", 0.5, 0, 0.5], ["Te", "2d", 0, 0, 0.5], ["Te", "4e", 0.25, 0.25, 0]], "relaxed_in": "r²SCAN+rVV10", "starting_structure": "a calculated one from the Alexandria database", "slab": {"atoms": 32, "thickness_A": 14.1, "surface_cell": {"a": 7.44, "b": 8.39, "gamma": 90.0}}}, "values": {"surface_energy_J_per_m2": 1.06, "work_function_eV": 4.54, "tensile_surface_stress_averaged_over_directions_N_per_m": 1.0, "outer_atoms_move_out_from_slab_middle_A": {"Te": {"least": -0.15, "greatest": 0.07}}}, "ground_state": {"method": "r²SCAN+rVV10", "program": "dft", "energy_above_hull_meV_per_atom": 17, "magnetic_order": "none"}, "run_times": {"this_property": ["The learned potential PET-OMat, first guess at the structure, which DFT may not use (8 atoms): 9 s on 4 vCPUs (AMD EPYC).", "The learned potential PET-OMat, screening and relaxations of candidate slabs, 3 runs (at most 112 atoms): from 44 s (1 face) to 2.6 min (13 faces) on 16 vCPUs (AMD EPYC), summing to 4.1 min.", "r²SCAN+rVV10 relaxation in a fixed cell, 3 runs (cell with vacuum): from 54 s (32 atoms, 25 k-points, 5 steps) to 99 s (32 atoms, 25 k-points, 4 steps) on 16 vCPUs (Intel Xeon), summing to 3.8 min.", "r²SCAN+rVV10 single point, 6 runs: from 12 s (8 atoms, 1,078 k-points) to 2.2 min (32 atoms, 56 k-points, cell with vacuum) on 16 vCPUs, summing to 6.8 min.", "Together these used 3.9 vCPU-hours.", "These runs were for 3 cuts of its faces together."]}}